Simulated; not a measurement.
{"formula": "C7H11N3O2S", "space_group": "P-1", "property": "orbital make-up of the electronic states", "method": {"name": "r²SCAN+rVV10, with Löwdin's projections of the states", "program": "our DFT code", "known_error": "In our tests on 61 crystals, our DFT code and VASP agreed within 0.05 eV on a centre and 1 point on a share nine times in ten, but another choice of orbitals often changes a share by 10 to 60% of itself, and typically moves a centre by 0.1 eV, or by 0.3 for an early metal's d and 0.7 for a metal's p."}, "notes": ["Our DFT code projects the states on free atoms' orbitals, made orthogonal by Löwdin's method, and our own script averages over energy, so counts and shares are approximate.", "A shell's centre is the mean energy of the middle 80% of its filled states, over all its element's atoms, and its marks are the means around their 10% and 90% points. Its count includes its share of the bonds, so a formally empty shell has one too.", "Energies are from the valence-band top, and states are counted down to −12 eV. A shell may have gaps between its marks, so its centre is a mean and needn't be a level. Weight in a distant band can pull a mark far out, and the centre too.", "The shares of the highest filled and the lowest empty state are means over any states that are degenerate with them. Those within 0.3 eV can differ, since a flatter band nearby can outweigh that state.", "The rest of the states lies in shells that aren't named, such as most elements' outer s, or in no orbital, as between the atoms.", "The remaining notes are on the crystal's structure and ground state.", "In a crystal of molecules, the gap in r²SCAN+rVV10 was typically 35 to 45% narrower than by G₀W₀ in our tests."], "caution": "Some of these results are doubtful; see the notes after them.", "structure": {"cell": {"a": 6.929, "b": 7.306, "c": 9.777, "alpha": 81.76, "beta": 73.12, "gamma": 64.35}, "sites": [["C", "2i", 0.0505, 0.2396, 0.3837], ["C", "2i", 0.1192, 0.2238, 0.2317], ["C", "2i", 0.1529, 0.2066, 0.9502], ["C", "2i", 0.1587, 0.7407, 0.5235], ["C", "2i", 0.2373, 0.2291, 0.4209], ["C", "2i", 0.3555, 0.6852, 0.1383], ["C", "2i", 0.3807, 0.6993, 0.2834], ["H", "2i", 0.0828, 0.1735, 0.8757], ["H", "2i", 0.1354, 0.285, 0.6305], ["H", "2i", 0.1718, 0.3487, 0.9201], ["H", "2i", 0.2269, 0.8263, 0.1113], ["H", "2i", 0.3122, 0.0817, 0.9526], ["H", "2i", 0.3133, 0.5585, 0.135], ["H", "2i", 0.4075, 0.2538, 0.5473], ["H", "2i", 0.4097, 0.8329, 0.2903], ["H", "2i", 0.4513, 0.8039, 0.7131], ["H", "2i", 0.5089, 0.6631, 0.0572], ["H", "2i", 0.5134, 0.5633, 0.3125], ["O", "2i", 0.1735, 0.7199, 0.3859], ["O", "2i", 0.3122, 0.7414, 0.5625], ["N", "2i", 0.2716, 0.2323, 0.5489], ["N", "2i", 0.3254, 0.2042, 0.1794], ["N", "2i", 0.3945, 0.2066, 0.2976], ["S", "2i", 0.0427, 0.7708, 0.8773]], "relaxed_in": "r²SCAN+rVV10", "starting_structure": "a measured one from the Crystallography Open Database"}, "values": {"filled_shells": {"C 2p": {"electrons_per_atom": 2.6, "centre_eV": -5.56, "lower_mark_eV": -9.0, "upper_mark_eV": -2.4}, "H 1s": {"electrons_per_atom": 0.6, "centre_eV": -6.03, "lower_mark_eV": -10.0, "upper_mark_eV": -3.2}, "O 2p": {"electrons_per_atom": 4.4, "centre_eV": -4.6, "lower_mark_eV": -8.6, "upper_mark_eV": -2.0}, "N 2p": {"electrons_per_atom": 3.5, "centre_eV": -5.38, "lower_mark_eV": -9.7, "upper_mark_eV": -0.8}, "S 3p": {"electrons_per_atom": 3.8, "centre_eV": -3.12, "lower_mark_eV": -6.5, "upper_mark_eV": -0.3}}, "shares_within_0.3_eV_of_the_valence_band_top_percent": {"N 2p": 54, "S 3p": 29, "C 2p": 13, "H 1s": 2, "O 2p": 1, "the rest": 2}, "shares_within_0.3_eV_of_the_conduction_band_bottom_percent": {"C 2p": 58, "O 2p": 23, "N 2p": 10, "S 3p": 2, "H 1s": 2, "the rest": 5}, "shares_of_the_highest_filled_state_percent": {"N 2p": 50, "S 3p": 35, "C 2p": 11, "H 1s": 2, "O 2p": 1, "the rest": 1}, "shares_of_the_lowest_empty_state_percent": {"C 2p": 59, "O 2p": 23, "N 2p": 9, "S 3p": 3, "H 1s": 2, "the rest": 5}}, "ground_state": {"method": "r²SCAN+rVV10", "program": "our DFT code", "energy_above_hull_meV_per_atom": 194, "magnetic_order": "none"}, "notes_on_the_results": {"notes": ["What a shell has below the lowest energy that is counted, as in the 2s bands of N, O and F, is left out, so its count can be short. That limit may run through a band here, so the marks and centres of H 1s may depend on it.", "The remaining notes are on the crystal's structure and ground state.", "Its volume ends 8% smaller than in the measured structure from which it began. The calculation leaves out thermal and zero-point expansion."]}, "run_times": {"this_property": ["Our DFT code, r²SCAN+rVV10 single point with density of states (48 atoms, 48 k-points, 486-point k-mesh for the density of states): 90 s on 16 vCPUs (AMD EPYC)."]}}